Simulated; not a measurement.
{"formula": "Cr5Al2C3", "space_group": "R-3m", "property": "magnetic moments under pressure", "method": {"name": "r²SCAN, from cells of slightly less and more volume with the shape and atoms relaxed, at 0 K", "program": "dft", "known_error": "In our tests of r²SCAN on three strongly magnetic metals, the net moment's fall with pressure was within 12% of the measured one in two of them, but three times too small in YFe₂, and in 29 crystals whose d ln m/d ln V was 1 or more, another meta-GGA found no magnetic order in half, and typically differed by a factor of two in the rest."}, "notes": ["r²SCAN can give V, Cr or Mn moments that are too large, or that the real metal lacks, and may then make it far too soft. In one test, on ten metals in which a third or more of the atoms were of those elements and had at least 1 μB, three bulk moduli were 24 to 43% below the measured ones, and the rest within 18%.", "The remaining notes are on the crystal's structure and ground state.", "r²SCAN puts the magnetic metals Cr, Fe and Co too low in energy beside many of their compounds, so one that has been made can seem unstable, most of all where that element is among its competing phases.", "r²SCAN can give a metal moments that are too large, or that the real one lacks, and can choose the wrong order."], "caution": "Some of these results are doubtful; see the notes after them.", "structure": {"cell": {"a": 2.858, "c": 45.959}, "sites": [["Cr", "3a", 0, 0, 0], ["Cr", "6c", 0, 0, 0.1904], ["Cr", "6c", 0, 0, 0.2822], ["Al", "6c", 0, 0, 0.0974], ["C", "3b", 0, 0, 0.5], ["C", "6c", 0, 0, 0.3604]], "relaxed_in": "r²SCAN", "starting_structure": "a calculated one, made by putting other elements into a structure from the Materials Project or the Crystallography Open Database and relaxing it with the learned potential PET-OMat"}, "values": {"log_moment_slope_with_log_volume": 1.72, "hydrostatic_bulk_modulus_GPa": 171}, "ground_state": {"method": "r²SCAN", "program": "dft", "energy_above_hull_meV_per_atom": 22, "magnetic_order": "antiferromagnetic"}, "notes_on_the_results": {"notes": ["With 2% less and more volume (steps of 0.02 in ln V), and the shape and atoms relaxed, in the same magnetic order, the pressure changes by +3.58 and −3.26 GPa, which is a bulk modulus of 171 GPa. Each 1% of volume changes a by 0.34% and c by 0.31%.", "The integral of the spin density's size, which is 0.97 μB per atom, changes by −3.48% when squeezed and by +3.40% when stretched, so d ln m/d ln V is 1.72.", "Its elastic constants didn't settle whether the structure is mechanically stable, and these results are for it with its symmetry kept.", "The remaining notes are on the crystal's structure and ground state.", "In its magnetic order, a distortion strains the crystal by up to 0.3% and shifts atoms by up to 0.09 Å, which is averaged out in the structure that is given."]}, "run_times": {"this_property": ["r²SCAN relaxation in a fixed cell, 9 runs (20 atoms, 432 k-points, spin-polarised): from 32 s (2 steps) to 92 s (4 steps) on 16 vCPUs (AMD EPYC), summing to 8.7 min."]}}